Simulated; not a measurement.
{"material": "HfO2 with La on 6.25% of the cation sites and compensating vacancies on 1.56% of the O sites, as a (111) film at 0% biaxial strain", "series": ["Fluorite oxides with 2 La on cation sites and 1 anion vacancy, in a cell of 32 formula units, as a (111) film at 0% strain: the host changes", "HfO2 with 2 X on cation sites and 1 anion vacancy, in a cell of 32 formula units, as a (111) film at 0% strain: the element X changes", "HfO2 with 2n La on cation sites and n anion vacancies, in a cell of 32 formula units, as a (111) film at 0% strain: the number n changes", "HfO2 with 2 La on cation sites and 1 anion vacancy, in a cell of 32 formula units, as a (111) film: the strain changes"], "method": "Plane-wave PAW DFT in our DFT code, with static nuclei, in a neutral periodic cell of 32 formula units, Hf30La2O63. Structures were searched with the learned potential PET-MAD, which also proposed the steps, and relaxed on r²SCAN+rVV10's forces at the k-point (¼, ¼, ¼). Values in r²SCAN, PBEsol and LDA are each relaxed again in that functional, on its own lattice, and HSE06's are single points on the r²SCAN+rVV10 structures. Energies, gaps and charges are taken on four k-points that include Γ, after a search for lower electronic states, which also tries spin in the main method, and in the others if the gap is narrow. A gap is between the last filled and the first empty level there, a defect's included. The smooth cutoff is centred at 570 eV, or 510 eV in HSE06. The film is a bulk cell with no surfaces, whose plane is held at this strain from the same composition's stress-free polar phase (positive is tensile). It can stretch and shear out of that plane. The polar phase's long axis is a, its polar and spacer layers alternate along b, and its polar axis is c. Space groups are those of the pure oxides. Each phase was tested for a plateau by relaxing its atoms further, towards 0.001 eV/Å, and then its cell if they moved, and any fall of over 0.5 meV per formula unit was kept. The cations are in one fixed quasi-random arrangement. Coordinations are Hoppe's effective ones, with their weighted bond lengths. PET-MAD tried each compensating vacancy or guest anion on each site in turn, separately in each stress-free phase. The search for the tetragonal phase leans against forms in which Hf and Zr lose their eighth bond, and of two searches for a sevenfold phase, one that keeps it whole is preferred to one that half collapses. Each rival phase is clamped to the same plane, in the lowest of the orientations that fit it best. The polar phase has the film's named orientation, and is listed again in its own lowest one, which is the fair match for its rivals. Lattices are in the first one's axes. The orientations that are tried follow the pure phase's shape and symmetry, so with dopants or vacancies an untried one can lie lower. The other methods keep the main one's orientations, which needn't be their lowest, as the functionals differ in how far they favour a denser one. A phase that wasn't found may last in an orientation that fits less well. Two cells' levels are lined up by the mean electrostatic potential at their O atoms. There is no vibrational, surface or interface energy.", "known_errors": ["The checks against measurements give mean differences, for r²SCAN+rVV10 unless another method is named. Our marks were set beforehand. A value's is in brackets, and changes between compositions or stresses have to be within 50% of their size, with 80% going the right way.", "The polar phase's lattice constants, against measured ones of HfO2 with Ce, Y or Zr and of ZrO2: 0.6% off on 16 values (mark 1%). This met our marks.", "The HSE06 gap, against a film of Hf0.5Zr0.5O2: 6% too high on 1 value (mark 10%). This met our marks.", "The tetragonal phase's energy over the monoclinic's at 0 K, against the heats of that change in hot HfO2 and ZrO2: 28% too high on 2 values (mark 30%); the change is 98% off. This missed our marks.", "Whether the dopants with which one lab found a high remanent polarisation (Y, La, Sr, Ba, Nd, Sm and Er) favour polar over monoclinic HfO2, at 6.25%, more than those with a low one (Al, Ga, In, Mg, Co and Ni): 42 of 42 pairs go the right way. This met our marks. The order within either group wasn't tested.", "Which way HfO2's phases move with more Y, Sr, Ba, Mg or Ce, against experiment: 5 of 6 go the right way. This met our marks. The wrong one is Mg's.", "Other dopants weren't checked, nor the effects of vacancies or strain.", "VASP's r²SCAN+rVV10 differs by 6% on 23 energies (of 36 meV per formula unit on average).", "In undoped crystals, on 33 energies (of 47 meV per formula unit on average), the differences from the RPA are 6% for r²SCAN+rVV10, 33% for r²SCAN, 13% for PBEsol, 35% for LDA and 50% for HSE06.", "A doped cell's stress-free phases are searched twice, the second time harder. So a lower form may remain.", "Another quasi-random arrangement of the dopants changed 84 energies between phases by 24% on average, and 28 meV per formula unit at most."], "doubts": ["Some of these results are doubtful; see the notes after them."], "energy_over_the_polar_phase_meV_per_formula_unit": {"antipolar orthorhombic (Pbca)": {"r²SCAN+rVV10": -11.5, "r²SCAN": -7.8, "PBEsol": -9.1, "LDA": -11.1, "HSE06": -5.3, "methods_agree_on_the_sign": "yes"}, "tetragonal (P4₂/nmc)": {"r²SCAN+rVV10": 30.9, "r²SCAN": 31.2, "PBEsol": 25.4, "LDA": 20.9, "HSE06": 25.7, "methods_agree_on_the_sign": "yes"}, "best-oriented polar": {"r²SCAN+rVV10": 0.0, "r²SCAN": 0.0, "PBEsol": 0.0, "LDA": 0.0, "HSE06": 0.0, "methods_agree_on_the_sign": "too close to tell"}}, "lowest_of_these": {"r²SCAN+rVV10": "antipolar", "r²SCAN": "antipolar", "PBEsol": "antipolar", "LDA": "antipolar", "HSE06": "antipolar"}, "changes": {"from": "HfO2 with La on 6.25% of the cation sites and compensating vacancies on 1.56% of the O sites, stress-free", "the antipolar orthorhombic (Pbca) phase's energy over that of the polar phase in the film's named orientation, in meV per formula unit": {"r²SCAN+rVV10": -0.5, "r²SCAN": -0.4, "PBEsol": -0.4, "LDA": -0.5, "HSE06": 0.2, "methods_agree_on_the_sign": "too close to tell"}, "the tetragonal (P4₂/nmc) phase's energy over that of the polar phase in the film's named orientation, in meV per formula unit": {"r²SCAN+rVV10": -2.0, "r²SCAN": -2.3, "PBEsol": -2.1, "LDA": -0.5, "HSE06": -1.9, "methods_agree_on_the_sign": "too close to tell", "note": "In the other case the tetragonal cell has lost many of its eighth bonds."}, "the polar phase's gap, in eV": {"r²SCAN+rVV10": 0.0, "r²SCAN": 0.0, "PBEsol": -0.01, "LDA": 0.0, "HSE06": 0.0, "methods_agree_on_the_sign": "too close to tell"}, "the polar phase's last filled and first empty levels, in eV": {"HSE06": [0.0, 0.0]}}, "phases": {"polar orthorhombic (Pca2₁)": {"search": "PET-MAD relaxed 17 starts, of which 17 kept this phase, and r²SCAN+rVV10 refined 1.", "r²SCAN+rVV10": {"a_b_c_A": [5.26, 5.045, 5.095], "volume_per_cation_site_A3": 33.81, "by_element": {"La": {"coordination": 6.5, "bond_A": 2.389, "bader_charge_e": 2.14}, "Hf": {"coordination": 6.6, "bond_A": 2.13, "bader_charge_e": 2.73}, "O": {"coordination": 3.3, "bond_A": 2.135, "bader_charge_e": -1.37}}, "mean_anion_shifts_from_fluorite_A": {"tetragonal_along_a": 0.348, "polar_along_c": 0.276, "antipolar_along_c": 0.278}, "mean_stress_in_the_plane_GPa": 0.2, "rms_shift_from_the_pure_phase_A": 0.13}, "r²SCAN": {"a_b_c_A": [5.277, 5.059, 5.111]}, "PBEsol": {"a_b_c_A": [5.255, 5.045, 5.093]}, "LDA": {"a_b_c_A": [5.207, 5.004, 5.048]}, "gap_eV": {"r²SCAN+rVV10": 3.98, "r²SCAN": 4.03, "PBEsol": 3.5, "LDA": 3.48, "HSE06": 5.05}, "lowest_sites_found": [{"what": "anion vacancy", "bonded_sites": ["Hf", "Hf", "La"], "nearest_dopant_A": 2.0}]}, "monoclinic (P2₁/c)": {"search": "PET-MAD relaxed 2 starts, of which 0 kept this phase, and r²SCAN+rVV10 refined 1.", "not_found": "In r²SCAN+rVV10 it distorted past our own limits for counting it as that phase. It ended 0.32 Å rms from the pure monoclinic phase, with 4 atoms over 0.7 Å from its sites, and 40% of the way to the polar phase. That end lies at +46.0 meV per formula unit from the polar phase."}, "antipolar orthorhombic (Pbca)": {"search": "PET-MAD relaxed 21 starts, of which 21 kept this phase, and r²SCAN+rVV10 refined 2.", "r²SCAN+rVV10": {"a_b_c_A": [5.253, 5.022, 5.087], "angles_deg": [90.3, 90.1, 90.3], "volume_per_cation_site_A3": 33.55, "by_element": {"La": {"coordination": 6.5, "bond_A": 2.385, "bader_charge_e": 2.13}, "Hf": {"coordination": 6.7, "bond_A": 2.133, "bader_charge_e": 2.73}, "O": {"coordination": 3.4, "bond_A": 2.137, "bader_charge_e": -1.36}}, "mean_stress_in_the_plane_GPa": 0.0}, "r²SCAN": {"a_b_c_A": [5.266, 5.038, 5.103], "angles_deg": [90.2, 90.2, 90.4]}, "PBEsol": {"a_b_c_A": [5.249, 5.023, 5.085], "angles_deg": [90.3, 90.1, 90.3]}, "LDA": {"a_b_c_A": [5.206, 4.98, 5.039], "angles_deg": [90.3, 90.1, 90.3]}, "gap_eV": {"r²SCAN+rVV10": 4.12, "r²SCAN": 4.19, "PBEsol": 3.64, "LDA": 3.6, "HSE06": 5.19}, "last_filled_and_first_empty_levels'_shifts_from_the_polar_phase_eV": {"HSE06": [-0.04, 0.1]}, "lowest_sites_found": [{"what": "anion vacancy", "bonded_sites": ["Hf", "Hf", "La"], "nearest_dopant_A": 2.0}]}, "tetragonal (P4₂/nmc)": {"search": "PET-MAD relaxed 19 starts, of which 19 kept this phase, and r²SCAN+rVV10 refined 4.", "r²SCAN+rVV10": {"a_b_c_A": [5.166, 5.116, 5.112], "angles_deg": [88.9, 90.9, 90.3], "volume_per_cation_site_A3": 33.77, "by_element": {"La": {"coordination": 7.8, "bond_A": 2.449, "bader_charge_e": 2.15}, "Hf": {"coordination": 6.6, "bond_A": 2.133, "bader_charge_e": 2.73}, "O": {"coordination": 3.3, "bond_A": 2.143, "bader_charge_e": -1.37}}, "mean_stress_in_the_plane_GPa": 0.2, "rms_shift_from_the_pure_phase_A": 0.34, "share_of_Hf_and_Zr_with_eight_bonds_of_those_that_vacancies_allow": 0.34}, "r²SCAN": {"a_b_c_A": [5.18, 5.129, 5.127], "angles_deg": [89.0, 90.9, 90.3]}, "PBEsol": {"a_b_c_A": [5.158, 5.115, 5.108], "angles_deg": [89.0, 90.9, 90.4]}, "LDA": {"a_b_c_A": [5.111, 5.071, 5.062], "angles_deg": [89.0, 90.9, 90.4]}, "gap_eV": {"r²SCAN+rVV10": 4.65, "r²SCAN": 4.68, "PBEsol": 4.15, "LDA": 4.14, "HSE06": 5.8}, "last_filled_and_first_empty_levels'_shifts_from_the_polar_phase_eV": {"HSE06": [0.01, 0.75]}, "lowest_sites_found": [{"what": "anion vacancy", "bonded_sites": ["Hf", "Hf", "Hf", "Hf"], "nearest_dopant_A": 4.2}]}, "non-polar orthorhombic (Pbcn)": {"search": "PET-MAD relaxed 4 starts, of which 0 kept this phase, and r²SCAN+rVV10 refined 1.", "not_found": "In r²SCAN+rVV10 it relaxed to a structure nearer to the monoclinic phase. It ended 0.29 Å rms from the pure monoclinic phase, with 2 atoms over 0.7 Å from its sites, and 43% of the way to the Pbcn phase. That end lies at +49.2 meV per formula unit from the polar phase."}, "best-oriented polar": {"search": "PET-MAD relaxed 20 starts, of which 20 kept this phase, and r²SCAN+rVV10 refined 2.", "r²SCAN+rVV10": {"a_b_c_A": [5.26, 5.045, 5.095], "volume_per_cation_site_A3": 33.81, "by_element": {"La": {"coordination": 6.5, "bond_A": 2.389, "bader_charge_e": 2.14}, "Hf": {"coordination": 6.6, "bond_A": 2.13, "bader_charge_e": 2.73}, "O": {"coordination": 3.3, "bond_A": 2.135, "bader_charge_e": -1.37}}, "mean_stress_in_the_plane_GPa": 0.2}, "r²SCAN": {"a_b_c_A": [5.277, 5.059, 5.111]}, "PBEsol": {"a_b_c_A": [5.255, 5.045, 5.093]}, "LDA": {"a_b_c_A": [5.207, 5.004, 5.048]}, "gap_eV": {"r²SCAN+rVV10": 3.98, "r²SCAN": 4.03, "PBEsol": 3.5, "LDA": 3.48, "HSE06": 5.05}, "last_filled_and_first_empty_levels'_shifts_from_the_polar_phase_eV": {"HSE06": [0.0, 0.0]}}}, "r²SCAN+rVV10_structure_of_the_polar_phase": {"cell_A": [[10.521, 0.004, 0.011], [-0.006, 10.091, 0.011], [-0.006, 0.004, 10.19]], "fractional_positions": {"La": "0.0073 0.9993 0.0061; 0.2470 0.4913 0.2480", "Hf": "0.0157 0.0094 0.4991; 0.9788 0.2478 0.2548; 0.9800 0.2435 0.7518; 0.0126 0.5120 0.9998; 0.0164 0.5106 0.5028; 0.9868 0.7398 0.2522; 0.9820 0.7372 0.7448; 0.2360 0.0161 0.2576; 0.2328 0.0049 0.7445; 0.2613 0.2326 0.9813; 0.2644 0.2388 0.5073; 0.2326 0.5099 0.7504; 0.2678 0.7429 0.9976; 0.2661 0.7442 0.5003; 0.5161 0.0088 0.0016; 0.5180 0.0067 0.5033; 0.5023 0.2358 0.2594; 0.4847 0.2418 0.7521; 0.5140 0.5116 0.9944; 0.5138 0.5131 0.4964; 0.4850 0.7486 0.2486; 0.4829 0.7420 0.7486; 0.7396 0.0087 0.2500; 0.7329 0.0083 0.7510; 0.7626 0.2469 0.0011; 0.7672 0.2426 0.5036; 0.7319 0.5153 0.2509; 0.7304 0.5090 0.7462; 0.7652 0.7368 0.9948; 0.7660 0.7438 0.4997", "O": "0.1470 0.1647 0.1342; 0.1163 0.1517 0.3777; 0.1304 0.1437 0.6238; 0.1248 0.1538 0.8649; 0.0499 0.4146 0.1812; 0.1755 0.4058 0.4542; 0.0621 0.4148 0.6919; 0.1892 0.4159 0.9509; 0.1254 0.6622 0.1182; 0.1163 0.6471 0.3789; 0.1343 0.6444 0.6242; 0.1157 0.6402 0.8704; 0.0727 0.9162 0.2156; 0.1909 0.9203 0.4427; 0.0646 0.9086 0.6799; 0.1939 0.9037 0.9157; 0.3864 0.1404 0.1256; 0.3730 0.1111 0.3762; 0.3856 0.1077 0.6249; 0.3686 0.0985 0.8725; 0.4164 0.3533 0.4093; 0.3135 0.3365 0.6863; 0.4276 0.3429 0.9282; 0.3917 0.6222 0.1168; 0.3745 0.6202 0.3787; 0.3806 0.6032 0.6250; 0.3664 0.6068 0.8719; 0.3228 0.8580 0.1706; 0.4328 0.8483 0.4258; 0.3204 0.8399 0.6760; 0.4401 0.8401 0.9267; 0.6359 0.1444 0.1282; 0.6221 0.1427 0.3811; 0.6345 0.1452 0.6287; 0.6106 0.1450 0.8792; 0.5403 0.4116 0.1753; 0.6727 0.4052 0.4233; 0.5631 0.4080 0.6733; 0.6769 0.4098 0.9253; 0.6339 0.6435 0.1242; 0.6168 0.6478 0.3736; 0.6302 0.6442 0.6217; 0.6172 0.6461 0.8714; 0.5704 0.9151 0.1809; 0.6840 0.9095 0.4275; 0.5669 0.9094 0.6783; 0.6841 0.9132 0.9318; 0.8745 0.1226 0.1367; 0.8668 0.1063 0.3802; 0.8838 0.1063 0.6256; 0.8536 0.1188 0.8692; 0.8034 0.3482 0.1806; 0.9269 0.3450 0.4313; 0.8150 0.3429 0.6778; 0.9340 0.3389 0.9345; 0.8794 0.6092 0.1230; 0.8647 0.6071 0.3724; 0.8796 0.6051 0.6222; 0.8632 0.5929 0.8717; 0.8270 0.8500 0.1677; 0.9330 0.8388 0.4336; 0.8137 0.8406 0.6767; 0.9240 0.8198 0.9146"}}, "notes_on_the_results": {"doubts": ["The cell that is listed as tetragonal is so only on average. It has distorted with the cell's own period, and only 34% of the Hf and Zr that could have eight bonds keep them. An undistorted tetragonal phase would lie higher."]}, "run_times": ["one phase's search with PET-MAD, and its r²SCAN+rVV10 relaxations in our DFT code, 5 runs (95 atoms): 601 to 1,391 s each on 4 vCPUs (AMD EPYC).", "one phase's search with PET-MAD, and its r²SCAN+rVV10 relaxations in our DFT code, 5 runs (95 atoms): 618 to 1,743 s each on 8 vCPUs (AMD EPYC).", "tighter r²SCAN+rVV10 relaxations of the phases in our DFT code, 5 runs (95 atoms): 73 to 163 s each on 8 vCPUs (AMD EPYC 9755, Intel Xeon, Intel Xeon 6975P-C).", "one phase's r²SCAN+rVV10 relaxations in our DFT code as a clamped film, with starts and steps from PET-MAD, 6 runs (95 atoms): 140 to 657 s each on 8 vCPUs (AMD EPYC 9755, Intel Xeon, Intel Xeon 6975P-C).", "r²SCAN+rVV10 single points in our DFT code, with a search for lower electronic states and Bader charges (95 atoms): 3,064 s on 8 vCPUs (AMD EPYC 9755).", "the phases, bands and saddle relaxed again in r²SCAN, in our DFT code, with steps from PET-MAD (95 atoms): 4,897 s on 8 vCPUs (AMD EPYC 9755).", "tighter r²SCAN relaxations of the phases in our DFT code (95 atoms): 327 s on 8 vCPUs (AMD EPYC 9755).", "r²SCAN single points in our DFT code, with a search for lower electronic states (95 atoms): 951 s on 8 vCPUs (AMD EPYC 9755).", "the phases, bands and saddle relaxed again in PBEsol, in our DFT code, with steps from PET-MAD (95 atoms): 1,702 s on 8 vCPUs (AMD EPYC 9755).", "tighter PBEsol relaxations of the phases in our DFT code (95 atoms): 268 s on 8 vCPUs (AMD EPYC 9755).", "PBEsol single points in our DFT code, with a search for lower electronic states (95 atoms): 214 s on 8 vCPUs (AMD EPYC 9755).", "the phases, bands and saddle relaxed again in LDA, in our DFT code, with steps from PET-MAD (95 atoms): 2,513 s on 8 vCPUs (AMD EPYC 9755).", "tighter LDA relaxations of the phases in our DFT code (95 atoms): 264 s on 8 vCPUs (AMD EPYC 9755).", "LDA single points in our DFT code, with a search for lower electronic states (95 atoms): 251 s on 8 vCPUs (AMD EPYC 9755).", "HSE06 single points in our DFT code, with a search for lower electronic states, 2 runs (95 atoms): 14 to 74 s each on one H100.", "r²SCAN+rVV10 single points in our DFT code, with a search for lower electronic states (95 atoms): 285 s on 8 vCPUs (AMD EPYC 9755)."]}